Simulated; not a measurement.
{"material": "amorphous SiO₂/largely crystalline HfO₂ with an oxide layer of 75% W and 25% Yb", "family": "dipole layers between amorphous silica and largely crystalline hafnia", "design": {"dopant": "W", "codopant": "Yb", "share": 25}, "added_cations_1e14_per_cm2": {"W": 5.44, "Yb": 1.81}, "method": "Learned potentials made this structure. NEP89 quenched the two films, and PET-MAD relaxed them, and then, with every mass set to 25 u, melted the middle of the stack at 5000 K, held it at 3200 K for 4.5 ps, cooled it to 1400 K in 9 ps and then to 100 K, and relaxed it. r²SCAN in VASP at 420 eV (PAW, Γ point, dipole correction) then relaxed it for up to 12 steps, towards 0.12 eV/Å. Atoms tagged 0 stayed where the potentials put them, and those tagged 2 moved as one body. A threshold shift is the vacuum step of a blank, which is the same stack with a layer of HfO₂, less this stack's. The learned potential is poor for open 4f shells, so it melted Lu in place of Yb, and only the DFT relaxation tells the two apart. There Yb is trivalent, with its 4f electrons held in the core, so their levels are left out of the gap. Our DFT code has no PAW file of Eu, Gd or Yb with 4f in the core, so VASP calculated these cells. The undoped ones are our DFT code's.", "check_against_measurements": "This method missed its check: for six elements, differences between mean shifts were 0.32 V off, where 0.25 was allowed and predicting no change gives 0.44. That supports a large change's direction, and not its size. The other quantities are unchecked. No measured shift was compared for W. No measured shift was compared for Yb.", "limits": "There is no silicon channel, gate metal or fixed charge, and the layer was put at the interface by hand. The potentials have no explicit long-range electrostatics. PET-MAD's energies favour large dipoles more than r²SCAN's do, so it probably exaggerates differences between layers. The slab's free faces can set its gap. The melt's height is fixed by an assumed volume for each oxide, which the added thickness mostly repeats.", "note": "This is one small glass. Its step scatters from glass to glass by 0.6 to 1.2 V, depending on the layer, so only the mean of many is a prediction. A state's shares are of its weight inside VASP's PAW spheres, and another division would give other shares.", "zero_of_the_shifts": "The blank only adds HfO₂ to HfO₂, which should shift nothing, yet its vacuum step lies 0.26 ± 0.05 V from that of the stack with no layer, for an unknown cause. So the zero of these shifts is unsure by about that much, and those from the blank were mostly more negative than the measured ones. This layer's mean shift is negative from the blank and positive from the stack with no layer, so the calculation doesn't show which way it moves a threshold.", "threshold_shift_of_all_cells_V": {"mean": -0.183, "standard_error": 0.09, "cells": 126, "mean_from_the_stack_with_no_layer": 0.083}, "r2SCAN": {"vacuum_step_hafnia_less_silica_eV": -1.118, "slab_gap_eV": 2.48, "highest_filled_state_shares": {"Si": 0.0, "O": 0.9, "Hf": 0.08, "Yb": 0.01, "W": 0.01}, "lowest_empty_state_shares": {"Si": 0.0, "O": 0.19, "Hf": 0.05, "Yb": 0.0, "W": 0.75}, "threshold_shift_V": -0.904, "largest_force_left_eV_per_angstrom": 0.278, "dopants": {"W": {"effective_coordination_number": 5.05, "oxygen_bond_angstrom": 1.866, "share_of_its_oxygens_on_Si": 0.3, "share_of_its_oxygens_on_Hf": 0.37}, "Yb": {"effective_coordination_number": 4.88, "oxygen_bond_angstrom": 2.144, "share_of_its_oxygens_on_Si": 0.11, "share_of_its_oxygens_on_Hf": 0.56}}, "Si_O_Si_bridges": 43, "oxygens_on_one_Si": 10, "O_O_bonds": 0}, "structure_from_the_learned_potentials": {"cell_angstrom": [10.5, 10.5, 30.0], "elements": "Si O Si O Si O Si Si O O O Si O Si O O O Si O O O O Si O Si O O O O Si O O O O O O Si Si Si Si Si O O O O O Si O O O O O O O O O Si O O O Si Si O O O Si O Si O O Si Si O O Hf Hf O O Hf O Hf O O O O Hf Hf O Hf O Hf O O Hf O O O O O Hf O Hf O O O O Hf O O O O Hf O O Hf O O Hf Hf O O Hf O Hf Hf O Hf O O O Hf O O O Hf O O O O O O Hf Hf O O Yb O O O O O O W O O W O O O W O W O O W Yb W O O O O O O", "tags": "01010000111111011111110110011001001011101000011110000010000101001101001012122112212112211222111221112121111122121111221112221212122122122212122211111111111111111111111111111", "positions_angstrom": [[3.743, 9.258, 7.163], [1.88, 5.002, 11.892], [0.996, 9.025, 6.322], [5.022, 3.585, 10.745], [5.669, 6.847, 7.329], [3.729, 0.395, 7.377], [1.188, 6.043, 6.002], [9.689, 3.949, 5.771], [0.53, 9.702, 17.923], [0.296, 5.909, 14.172], [9.617, 4.011, 12.488], [8.722, 1.362, 9.212], [1.791, 9.738, 10.271], [2.502, 4.498, 13.32], [6.398, 7.084, 8.754], [3.168, 0.355, 12.257], [0.46, 5.248, 16.735], [9.55, 5.47, 13.202], [1.659, 7.03, 9.951], [9.052, 0.133, 10.199], [3.818, 3.597, 13.251], [0.354, 4.735, 9.82], [3.985, 4.706, 6.124], [8.887, 1.414, 12.503], [0.23, 6.495, 15.667], [5.349, 4.508, 5.198], [6.988, 3.467, 7.032], [8.775, 2.681, 10.207], [0.711, 1.038, 11.607], [10.188, 5.199, 8.437], [9.614, 4.097, 7.398], [7.857, 8.099, 13.434], [8.946, 6.193, 8.721], [3.477, 3.138, 6.362], [3.131, 6.021, 13.834], [4.702, 2.614, 8.444], [6.193, 4.425, 11.435], [8.767, 8.001, 12.068], [3.846, 3.146, 9.738], [4.295, 1.884, 7.059], [8.63, 2.884, 11.847], [2.595, 9.152, 6.014], [4.532, 5.652, 7.374], [8.241, 4.316, 5.066], [0.747, 9.041, 7.932], [2.928, 4.495, 9.558], [1.766, 5.391, 10.309], [7.935, 7.843, 10.678], [9.626, 6.628, 12.065], [8.18, 1.117, 6.027], [0.695, 7.567, 5.655], [9.844, 1.242, 8.037], [0.072, 10.287, 5.834], [0.232, 5.026, 5.185], [2.879, 1.883, 10.212], [2.716, 5.594, 5.599], [6.854, 4.629, 5.88], [5.634, 1.477, 6.247], [7.288, 1.22, 8.438], [7.112, 3.345, 12.216], [9.772, 1.103, 6.385], [9.743, 0.315, 11.656], [5.046, 8.304, 6.827], [3.22, 8.6, 8.556], [7.155, 5.273, 10.452], [7.654, 6.602, 9.647], [6.85, 6.189, 6.39], [1.758, 8.516, 9.194], [0.929, 5.877, 7.613], [10.278, 2.436, 5.587], [2.151, 0.645, 10.989], [7.044, 1.832, 6.942], [4.345, 8.417, 21.189], [3.009, 3.034, 22.922], [0.042, 1.008, 18.93], [1.76, 6.526, 24.508], [5.863, 4.781, 24.932], [0.216, 6.07, 19.64], [5.585, 1.676, 19.758], [0.614, 4.777, 24.934], [1.761, 3.028, 24.508], [4.079, 1.157, 21.228], [8.258, 3.028, 22.922], [9.477, 1.214, 21.166], [8.663, 0.148, 18.92], [9.672, 8.276, 23.404], [7.01, 3.029, 24.509], [9.227, 8.408, 21.339], [2.684, 2.817, 20.834], [0.616, 8.277, 24.928], [4.423, 8.28, 23.404], [5.537, 10.03, 23.118], [7.093, 3.145, 19.163], [3.962, 4.453, 18.606], [3.764, 2.314, 18.655], [0.616, 1.279, 24.931], [8.257, 6.532, 22.922], [1.571, 1.092, 20.296], [7.312, 5.944, 16.507], [1.858, 3.315, 16.379], [3.056, 4.782, 24.88], [8.477, 6.612, 20.697], [0.286, 6.525, 23.118], [9.168, 4.752, 21.368], [3.64, 4.317, 16.585], [3.796, 6.087, 19.86], [8.017, 10.094, 20.807], [6.616, 6.152, 20.793], [0.288, 3.029, 23.118], [3.007, 10.028, 22.92], [7.283, 8.762, 16.089], [9.673, 4.777, 23.405], [1.856, 4.567, 21.192], [4.494, 3.628, 20.495], [6.863, 9.505, 18.012], [5.769, 5.299, 18.391], [8.307, 1.282, 24.88], [1.759, 10.027, 24.505], [2.842, 9.859, 20.81], [6.972, 1.562, 21.214], [2.995, 9.83, 18.788], [9.673, 1.279, 23.404], [5.865, 1.279, 24.934], [7.009, 6.53, 24.507], [8.392, 2.949, 20.816], [3.058, 8.279, 24.879], [5.424, 7.369, 19.805], [3.057, 1.281, 24.873], [6.145, 10.159, 19.97], [8.304, 4.78, 24.877], [4.423, 4.78, 23.405], [1.748, 4.184, 18.532], [8.308, 8.279, 24.88], [8.257, 10.03, 22.923], [2.023, 6.505, 20.69], [5.537, 3.029, 23.12], [3.008, 6.529, 22.922], [5.866, 8.282, 24.931], [10.036, 3.085, 19.44], [0.284, 10.028, 23.118], [5.275, 1.02, 14.343], [4.425, 1.279, 23.402], [7.011, 10.029, 24.509], [5.536, 6.531, 23.117], [4.172, 7.524, 11.618], [4.731, 3.033, 15.026], [3.136, 1.908, 15.794], [7.538, 8.199, 19.503], [5.593, 5.496, 12.521], [5.329, 8.312, 18.052], [6.396, 3.39, 16.402], [1.582, 3.826, 14.464], [10.326, 4.678, 18.497], [2.155, 7.322, 18.584], [8.226, 5.641, 14.095], [7.241, 4.426, 17.554], [8.587, 5.478, 18.867], [3.102, 9.373, 16.295], [5.971, 10.264, 11.946], [4.73, 10.374, 13.099], [1.34, 7.59, 16.042], [7.571, 7.241, 15.127], [5.823, 6.863, 14.65], [8.998, 3.846, 17.255], [1.938, 8.68, 17.475], [3.866, 0.596, 17.254], [4.56, 6.897, 13.171], [1.577, 8.407, 21.087], [9.36, 7.295, 15.845], [4.471, 8.745, 13.856], [0.726, 1.939, 17.341], [9.742, 9.299, 12.208], [5.876, 0.784, 17.784]]}, "structure_after_r2SCAN": {"cell_angstrom": [10.5, 10.5, 30.0], "elements": "Si O Si O Si O Si Si O O O Si O Si O O O Si O O O O Si O Si O O O O Si O O O O O O Si Si Si Si Si O O O O O Si O O O O O O O O O Si O O O Si Si O O O Si O Si O O Si Si O O Hf Hf O O Hf O Hf O O O O Hf Hf O Hf O Hf O O Hf O O O O O Hf O Hf O O O O Hf O O O O Hf O O Hf O O Hf Hf O O Hf O Hf Hf O Hf O O O Hf O O O Hf O O O O O O Hf Hf O O Yb O O O O O O W O O W O O O W O W O O W Yb W O O O O O O", "tags": "01010000111111011111110110011001001011101000011110000010000101001101001012122112212112211222111221112121111122121111221112221212122122122212122211111111111111111111111111111", "positions_angstrom": [[3.743, 9.258, 7.163], [1.911, 5.007, 11.869], [0.996, 9.025, 6.322], [5.031, 3.564, 10.722], [5.669, 6.847, 7.329], [3.729, 0.395, 7.377], [1.188, 6.043, 6.002], [9.689, 3.949, 5.771], [0.599, 9.404, 17.881], [0.334, 5.794, 14.071], [9.654, 3.934, 12.411], [8.723, 1.329, 9.211], [1.767, 9.759, 10.234], [2.546, 4.497, 13.288], [6.398, 7.084, 8.754], [3.234, 0.275, 12.181], [0.396, 5.092, 16.608], [9.579, 5.388, 13.117], [1.653, 7.032, 9.94], [9.091, 0.103, 10.189], [3.881, 3.624, 13.176], [0.364, 4.729, 9.811], [3.985, 4.706, 6.124], [8.851, 1.365, 12.489], [0.248, 6.357, 15.577], [5.349, 4.508, 5.198], [6.988, 3.467, 7.032], [8.763, 2.643, 10.195], [0.718, 0.976, 11.675], [10.188, 5.199, 8.437], [9.614, 4.097, 7.398], [7.786, 7.964, 13.398], [8.946, 6.193, 8.721], [3.477, 3.138, 6.362], [3.153, 6.01, 13.841], [4.702, 2.614, 8.444], [6.205, 4.411, 11.39], [8.736, 7.937, 12.069], [3.836, 3.141, 9.736], [4.295, 1.884, 7.059], [8.615, 2.835, 11.826], [2.595, 9.152, 6.014], [4.532, 5.652, 7.374], [8.241, 4.316, 5.066], [0.747, 9.041, 7.932], [2.936, 4.497, 9.535], [1.776, 5.393, 10.295], [7.914, 7.816, 10.672], [9.622, 6.577, 12.012], [8.18, 1.117, 6.027], [0.695, 7.567, 5.655], [9.844, 1.242, 8.037], [0.072, 10.287, 5.834], [0.232, 5.026, 5.185], [2.844, 1.897, 10.218], [2.716, 5.594, 5.599], [6.854, 4.629, 5.88], [5.634, 1.477, 6.247], [7.288, 1.22, 8.438], [7.11, 3.336, 12.2], [9.772, 1.103, 6.385], [9.737, 0.264, 11.673], [5.046, 8.304, 6.827], [3.22, 8.6, 8.556], [7.179, 5.221, 10.391], [7.651, 6.584, 9.637], [6.85, 6.189, 6.39], [1.755, 8.516, 9.193], [0.929, 5.877, 7.613], [10.278, 2.436, 5.587], [2.147, 0.634, 10.994], [7.044, 1.832, 6.942], [4.408, 8.145, 21.09], [3.069, 2.724, 22.785], [0.128, 0.734, 18.817], [1.82, 6.216, 24.372], [5.924, 4.471, 24.795], [0.231, 5.795, 19.583], [5.662, 1.4, 19.691], [0.674, 4.467, 24.798], [1.821, 2.719, 24.371], [4.158, 0.843, 21.111], [8.319, 2.718, 22.786], [9.559, 0.913, 21.057], [8.735, -0.093, 18.802], [9.732, 7.967, 23.267], [7.071, 2.719, 24.372], [9.305, 8.104, 21.209], [2.797, 2.465, 20.705], [0.676, 7.967, 24.792], [4.483, 7.971, 23.267], [5.598, 9.72, 22.982], [7.186, 2.858, 19.035], [3.992, 4.221, 18.565], [3.695, 2.099, 18.633], [0.676, 0.969, 24.794], [8.318, 6.222, 22.785], [1.638, 0.773, 20.196], [7.426, 5.712, 16.458], [1.959, 3.087, 16.249], [3.117, 4.472, 24.744], [8.557, 6.316, 20.564], [0.346, 6.215, 22.982], [9.228, 4.445, 21.24], [3.716, 4.07, 16.522], [3.888, 5.839, 19.793], [8.121, 9.787, 20.673], [6.697, 5.865, 20.64], [0.348, 2.719, 22.981], [3.067, 9.718, 22.784], [7.292, 8.582, 16.045], [9.733, 4.467, 23.268], [1.997, 4.233, 20.927], [4.611, 3.337, 20.399], [6.858, 9.253, 17.943], [5.792, 4.964, 18.24], [8.368, 0.972, 24.743], [1.819, 9.717, 24.369], [2.89, 9.55, 20.715], [7.058, 1.28, 21.072], [3.088, 9.525, 18.713], [9.733, 0.97, 23.268], [5.925, 0.969, 24.797], [7.069, 6.22, 24.37], [8.491, 2.641, 20.694], [3.118, 7.969, 24.742], [5.503, 7.116, 19.733], [3.117, 0.971, 24.737], [6.228, 9.872, 19.898], [8.365, 4.47, 24.74], [4.483, 4.47, 23.268], [1.762, 3.998, 18.296], [8.368, 7.97, 24.744], [8.317, 9.721, 22.786], [2.073, 6.215, 20.547], [5.597, 2.72, 22.983], [3.068, 6.22, 22.785], [5.926, 7.972, 24.794], [10.119, 2.786, 19.308], [0.344, 9.718, 22.982], [5.484, 1.072, 13.984], [4.485, 0.969, 23.266], [7.071, 9.719, 24.373], [5.597, 6.221, 22.98], [4.06, 7.565, 11.661], [4.851, 2.959, 14.884], [3.276, 1.743, 15.603], [7.607, 7.948, 19.395], [5.617, 5.547, 12.408], [5.378, 8.011, 17.977], [6.54, 3.118, 16.247], [1.649, 3.736, 14.397], [10.389, 4.417, 18.364], [2.211, 6.989, 18.47], [8.246, 5.508, 14.012], [7.32, 4.135, 17.478], [8.63, 5.216, 18.733], [3.13, 9.216, 16.199], [6.034, 10.212, 11.601], [4.89, 10.328, 12.868], [1.424, 7.383, 15.926], [7.582, 7.04, 15.102], [5.795, 6.655, 14.707], [9.091, 3.525, 17.145], [2.029, 8.415, 17.397], [3.783, 0.461, 17.194], [4.595, 6.888, 13.17], [1.649, 8.098, 20.977], [9.4, 7.202, 15.739], [4.788, 8.751, 13.806], [0.988, 1.604, 17.264], [9.69, 9.249, 12.222], [5.804, 0.523, 17.757]]}, "run_times": ["melt and quench of 2 cells with the learned potential PET-MAD, 64 runs (173 atoms): 2,274 to 6,916 s each on 4 vCPUs (AMD EPYC, Intel Xeon).", "r²SCAN relaxation in VASP, 128 runs (173 atoms): 1,358 to 14,206 s each on 16 vCPUs (AMD EPYC, Intel Xeon).", "HSE06 single point in VASP, 4 runs (173 atoms): 2,264 to 3,886 s each on 16 vCPUs (AMD EPYC, Intel Xeon)."]}